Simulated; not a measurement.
{"formula": "Ba2AuSb", "space_group": "Fm-3m", "property": "Seebeck coefficient against doping and temperature", "of": {"carriers": "holes"}, "method": {"name": "Boltzmann equation at a constant relaxation time, on r²SCAN's bands with spin–orbit coupling and without rVV10", "program": "The DFT code and BoltzTraP2 26.3.1", "known_error": "In our tests on 18 doped crystals with gaps under 1 eV in r²SCAN, it missed 76 measured coefficients by 24 μV/K in the median, and nine in ten by under 100."}, "notes": ["BoltzTraP2 interpolated the bands from 282 k-points that symmetry leaves distinct, and misses further points near the edges by about 1 meV.", "Each mass is that of one parabolic band with as many holes and the same conductivity or Seebeck coefficient. Those are of the holes alone, and count the undoped crystal's own among them.", "While one sign of carrier conducts, the coefficient depends on how the relaxation time changes with energy, and not on its length. The second set of values has scattering in proportion to the density of states, which in doped crystals missed measurements by more, nearly always falling short, and sometimes had the wrong sign.", "Doping only moves the Fermi level in the static crystal's bands, which is crude at 10²¹ per cm³. Phonon drag and polarons are left out, and whether the crystal can be so doped or so heated isn't calculated.", "The remaining notes are on the crystal's structure and ground state.", "Without spin–orbit coupling, a narrow gap in r²SCAN+rVV10 of a compound of Sb, Te, Hg or Tl can be too wide as well as too narrow."], "caution": "Some of these results are doubtful; see the notes after them.", "values": {"net_doping_per_cm3": [1e+18, 1e+19, 1e+20, 1e+21], "seebeck_coefficient_microvolt_per_K": {"300 K": [524, 328, 150, 66], "600 K": [634, 440, 252, 108], "900 K": [199, 484, 310, 136]}, "seebeck_coefficient_with_scattering_by_density_of_states_microvolt_per_K": {"300 K": [469, 273, 97, 28], "600 K": [558, 365, 176, 68], "900 K": [39, 402, 239, 97]}, "conductivity_over_relaxation_time_1e18_per_ohm_m_s": {"300 K": [0.1, 1.0, 9.2, 69], "600 K": [0.084, 0.84, 8.0, 68], "900 K": [0.19, 0.76, 7.2, 64]}, "undoped_seebeck_coefficient_microvolt_per_K": {"600 K": -134, "900 K": -53}, "undoped_seebeck_coefficient_with_scattering_by_density_of_states_microvolt_per_K": {"600 K": -312, "900 K": -178}, "undoped_conductivity_over_relaxation_time_1e18_per_ohm_m_s": {"600 K": 0.0069, "900 K": 0.18}, "undoped_carriers_of_each_sign_per_cm3": {"600 K": 3.4e+16, "900 K": 1.1e+18}, "fermi_level_below_the_valence_band_top_eV": {"300 K": [-0.1, -0.04, 0.04, 0.2], "600 K": [-0.25, -0.13, 0.0, 0.19], "900 K": [-0.4, -0.26, -0.07, 0.16]}, "conductivity_mass_in_electron_masses": {"300 K": [0.28, 0.28, 0.31, 0.41], "600 K": [0.34, 0.34, 0.35, 0.42], "900 K": [0.38, 0.38, 0.39, 0.44]}, "seebeck_mass_in_electron_masses": {"300 K": [1.3, 1.3, 1.3, 2.3], "600 K": [1.5, 1.5, 1.6, 2.0], "900 K": [1.7, 1.7, 1.7, 1.8]}, "highest_power_factor_over_relaxation_time_1e10_W_per_m_K2_s": {"300 K": 30, "600 K": 81, "900 K": 120}, "doping_at_that_power_factor_per_cm3": {"300 K": 1e+21, "600 K": 8e+20, "900 K": 7e+20}, "seebeck_coefficient_at_that_power_factor_microvolt_per_K": {"300 K": 66, "600 K": 121, "900 K": 158}, "with_a_coefficient_of_at_least_100_microvolt_per_K": {"highest_power_factor_over_relaxation_time_1e10_W_per_m_K2_s": {"300 K": 21}, "doping_at_that_power_factor_per_cm3": {"300 K": 3e+20}, "seebeck_coefficient_at_that_power_factor_microvolt_per_K": {"300 K": 101}}, "gap_of_these_bands_eV": 0.83}, "structure": {"cell": {"a": 8.199}, "sites": [["Ba", "8c", 0.25, 0.25, 0.25], ["Au", "4a", 0, 0, 0], ["Sb", "4b", 0.5, 0.5, 0.5]], "relaxed_in": "r²SCAN+rVV10", "starting_structure": "a calculated one from the Open Quantum Materials Database"}, "ground_state": {"method": "r²SCAN+rVV10", "program": "dft", "energy_above_hull_meV_per_atom": 13, "magnetic_order": "none"}, "notes_on_the_results": {"notes": ["The undoped crystal's own electrons and holes change the coefficient by 10 μV/K or more up to 10¹⁹ per cm³ at 900 K, and the second set's often at heavier doping and lower temperature too. Those values hang on the gap, and on giving electrons and holes the same relaxation time. r²SCAN usually makes a gap too narrow. HSE06 gives these bands a gap of 0.90 eV.", "The bands have a gap of 0.83 eV, against a gap of 0.89 eV without spin–orbit coupling.", "Within 0.3 eV of their top, the valence bands have maxima at L (4 valleys). Valleys with a barrier of under 15 meV between them count as one.", "The undoped values hang on the gap, and the coefficient above all on the assumption that electrons and holes have the same relaxation time. At 600 K they hold only for a perfect crystal, since a real one's defects can outnumber so few carriers. At 300 K the gap is too wide for the sums to give them.", "The highest power factor is sought among the dopings of 10¹⁷ to 10²¹ per cm³ that give the coefficient the carriers' own sign, and leave the Fermi level within 0.5 eV of the gap. At 300 K it is still rising at one of those limits. At 300 K its coefficient is under 100 μV/K in size, so the carriers' own conduction of heat would leave a poor thermoelectric."]}, "run_times": {"this_property": ["r²SCAN single point, 2 runs (4 atoms): 6 s (4×4×4 k-mesh) and 7 s (7×7×7 k-mesh) on 4 vCPUs (AMD EPYC).", "r²SCAN single point with band energies, 5 runs (4 atoms, 4×4×4 k-mesh): from 7 s (bands at 11 k-points) to 10 s (bands at 39 k-points) on 4 vCPUs (AMD EPYC), summing to 44 s.", "r²SCAN+SOC single point with band energies (4 atoms, 4×4×4 k-mesh, bands at 20 k-points): 16 s on 4 vCPUs (Intel Xeon).", "r²SCAN+SOC single point with band energies, 3 runs (4 atoms, 4×4×4 k-mesh): from 4 s (bands at 90 k-points) to 11 s (bands at 68 k-points) on 16 vCPUs, summing to 21 s.", "BoltzTraP2, band interpolation and Boltzmann transport (4 atoms, 6 bands, 282 irreducible k-points): 10 s on 4 vCPUs (Intel Xeon).", "BoltzTraP2, band interpolation and search for valleys (4 atoms, 6 bands, 282 irreducible k-points): 10 s on 4 vCPUs (Intel Xeon).", "Together these used 12 vCPU-minutes."]}}